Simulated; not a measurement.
{"formula": "Y2TaPt4Si3", "space_group": "P-4m2", "property": "optical response and colour of a metal", "method": {"name": "r²SCAN", "program": "dft", "known_error": "In our tests on 21 metals, its reflectance near 633 nm missed the measured one by 4 percentage points in the median, but by 19 to 28 in copper, TiN and AuAl₂, and in an earlier test by 38 in VN."}, "notes": ["The spectrum is that of independent particles, without local fields or spin–orbit coupling. The free electrons' damping isn't calculated, but taken as 0.1 eV. The transitions between bands are smeared by 0.1 eV, and their lifetimes, which would smooth peaks and dips, are left out.", "A reflectance is a flat surface's at normal incidence, and the colour is that of its mirror reflection in daylight. They and ε are means over polarisations. The film is free-standing and has that mean ε, and the sunlight is AM1.5G. The sphere is far smaller than the wavelength, and a value for a range is a mean over photon energy. The dip is the lowest clear local minimum from 390 to 750 nm, and its place is only rough.", "The lowest plasmon is taken as the first energy at which ε₁ rises through zero with an ε₂ under 2, or under 5 if that zero is sharp. The strongest peak of energy loss can lie far higher. Over 8 eV ε₁ often grazes zero, so the plasmon can be many eV wide, and another zero could have counted. Its energy hasn't been tested against measurement."], "structure": {"cell": {"a": 4.141, "c": 10.438}, "sites": [["Y", "2g", 0, 0.5, 0.2635], ["Ta", "1a", 0, 0, 0], ["Pt", "1c", 0.5, 0.5, 0.5], ["Pt", "1d", 0, 0, 0.5], ["Pt", "2g", 0, 0.5, 0.8588], ["Si", "1b", 0.5, 0.5, 0], ["Si", "2g", 0, 0.5, 0.6332]], "relaxed_in": "r²SCAN", "starting_structure": "a calculated one from the Alexandria database"}, "values": {"unscreened_plasma_energy_of_free_electrons_eV": 2.78, "least_unscreened_plasma_energy_over_polarisations_eV": 2.03, "polarisation_of_plasmon_and_onset": "across c", "lowest_plasmon_eV": 17.4, "interband_onset_eV": null, "reflectance_percent": {"450 nm": 43, "550 nm": 42, "633 nm": 39, "650 nm": 39}, "permittivity_at_633_nm": {"ε1": 7.0, "ε2": 12}, "dip_in_reflectance": {"wavelength_nm": 650, "reflectance_percent": 39}, "interband_ε2": {"0.5 eV": 51, "0.75 eV": 25, "1 eV": 14, "1.25 eV": 17, "1.5 eV": 16, "2 eV": 12, "3 eV": 14, "5 eV": 9.3}, "colour_CIELAB": {"L*": 70, "a*": 0, "b*": -2, "C*": 2}, "sunlight_absorbed_by_an_opaque_piece_percent": 53, "daylight_through_a_10_nm_film_percent": 33, "width_of_hyperbolic_range_eV": 0.0, "absorption_of_a_small_sphere_in_water_um2_per_um3": {"400 to 700 nm": 12, "700 to 1350 nm": 7.8}, "mean_interband_ε2_from_800_to_2500_nm": 22}, "ground_state": {"method": "r²SCAN", "program": "dft", "energy_above_hull_meV_per_atom": 61, "magnetic_order": "none"}, "notes_on_the_results": {"notes": ["The free electrons' plasma energy is 2.78 eV (3.1 across c and 2.0 along c). The plasmon is given for light polarised across c, where the crystal conducts best. That polarisation's ε₁ first rises through zero at 1.13 eV, but with an ε₂ of 11 that is too damped to count as a plasmon. The lowest zero that is sharp, or has little loss, is the plasmon at 17.40 eV.", "Up to 8 eV, the mean ε₂ of the transitions between bands has a local peak of 15 at 2.9 eV. For light polarised across c, the ε₂ of the transitions between bands is already over 1 at 0.3 eV, the lowest energy that is looked at, so no onset is given. A clear window, in which it stays under 1 just above the plasmon, is looked for only where the plasmon lies under 5 eV.", "At 633 nm, by axis, ε is 8.5 + 8.3i across c and 4.0 + 18i along c. Depending on the polarisation, it reflects 34% across c and 49% along c, a contrast of 15 points.", "The absorption of a small sphere of it in water has no strong, clear peak between 0.5 and 5 eV, but rises to 46 μm² per μm³ by 5 eV. The sphere's plasmon needs ε₁ near −3.5 and a small ε₂.", "From 5.72 eV to 6.92 eV, ε₁ is negative for one polarisation and positive for another, and that is the widest of several such stretches. But to count as hyperbolic it has to be larger in size than ε₂ in both, and no such range is 0.05 eV wide. Within that stretch it comes nearest at 5.93 eV, where ε is 0.94 + 8.6i across c and −1.0 + 9.6i along c."]}, "run_times": {"this_property": ["r²SCAN single point with independent-particle optics (10 atoms, 384 k-points, 192-point k-mesh for the optics, 149 bands, k·p interpolation between the k-points): 2.5 min on 4 vCPUs (Intel Xeon)."]}}